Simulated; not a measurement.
{"formula": "CaCoN3", "space_group": "C2/m", "property": "magnetic ground state among collinear orders", "method": {"name": "r²SCAN", "program": "dft", "known_error": "On insulators without a U in our tests, it told rightly whether a magnet has a net moment or is an antiferromagnet in 124 of 135, missed measured ordered moments by 0.4 μB on average, and gave an order to 9 of 22 that really have none. Its competing phases and elements may have used one too. Put on one zero, their energies agreed within 0.13 meV per atom in nine of ten, but about one magnetic run in fifty ended in another state."}, "notes": ["The moments are spins alone, and a site's is that within a sphere whose radius is about 0.4 of its atom's shortest bond.", "A label such as N1 counts that element's sites, in the structure's order."], "caution": "Some of these results are doubtful; see the notes after them.", "values": {"magnetic_order": "antiferromagnetic", "kind_of_order_is_decided_in_this_method": true, "net_moment_μB_per_formula_unit": 0.0, "site_moments_μB": {"Co": [1.19, -1.19], "N1": [0.08, -0.08]}, "list_of_orders": [{"order": "the ground state's order (spins opposed in all of the Co–Co pairs at 2.19 Å, all at 3.69 Å, all at 5.55 Å and half at 5.90 Å)", "energy_meV_per_magnetic_atom": -145}, {"order": "spins opposed in all of the Co–Co pairs at 2.19 Å, all at 3.69 Å, none at 5.55 Å and half at 5.90 Å", "energy_meV_per_magnetic_atom": -139}, {"order": "spins opposed in all of the Co–Co pairs at 2.19 Å, none at 3.69 Å, all at 5.55 Å and none at 5.90 Å", "energy_meV_per_magnetic_atom": -139}, {"order": "spins opposed in all of the Co–Co pairs at 2.19 Å, none at 3.69 Å, all at 5.55 Å and all at 5.90 Å", "energy_meV_per_magnetic_atom": -137}, {"order": "parallel spins (0.3 μB on Co)", "energy_meV_per_magnetic_atom": 0}]}, "structure": {"cell": {"a": 11.216, "b": 3.69, "c": 7.451, "beta": 107.27}, "sites": [["Ca", "4i", 0.1752, 0, 0.3034], ["Co", "4i", 0.4557, 0, 0.3474], ["N", "4i", 0.3524, 0, 0.9481], ["N", "4i", 0.3769, 0, 0.5298], ["N", "4i", 0.3906, 0, 0.1108]], "relaxed_in": "r²SCAN", "starting_structure": "a calculated one from the Open Quantum Materials Database"}, "ground_state": {"method": "r²SCAN", "program": "dft", "energy_above_hull_meV_per_atom": 29}, "notes_on_the_results": {"notes": ["By their coarse meshes of k-points, the list's energies can be several meV off.", "Spins are opposed in all of the Co–Co pairs at 2.19 Å.", "This is the lowest state found from 28 collinear starts. The list's distances and energies, per Co, are from rougher runs with fewer k-points, on one structure close to the final one. With the two compared states relaxed and with the full k-points, this state lies 86 meV per Co below parallel spins. The list leaves out further states, from −134 up. In the list, the state at 0 is a metal.", "Without a U, the gap in r²SCAN of a compound with moments on an open d shell can be several times too narrow."]}}